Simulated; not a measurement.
{"material": "amorphous La₀.₈Si₀.₂O₀.₉₇N₀.₄₂ on 4H-SiC", "family": "amorphous insulators on GaN and silicon carbide", "design": {"channel": "4H-SiC", "host": "La", "guest": "Si", "share": 0.2, "nitrogen": 0.3}, "what": "one periodic stack of amorphous La₀.₈Si₀.₂O₀.₉₇N₀.₄₂ and 4H-SiC(0001), with two interfaces", "formula": "La32C120H24N20O46Si128", "method": "Quenched from the melt with the learned potential PET-MAD, and partly relaxed in r²SCAN with the channel's inner planes held. The barriers use this stack's line-up, HSE06 edges for the channel, and dielectric-dependent PBE0 edges for the vibrating glass. The channel is two mirrored halves, whose backs are capped with hydrogen and face each other across a gap.", "check_against_measurements": {"summary": "Barriers for holes were compared with 18 photoemission values from three groups, mostly of simple oxides on GaN. A change of insulator within one group's values was 0.63 eV off, against 1.03 eV for predicting no change, but among the metal oxides alone it was hardly better than predicting no change. Barriers for electrons failed the same check (1.6 eV off, no better than no change), and oxynitrides, the interface's own dipole and the other properties are unchecked.", "properties": {"barrier for holes": {"bar": "missed, with an error in a change of 0.63 eV, where 0.5 was allowed and predicting no change gives 1.03", "least_change_taken_as_resolved": "0.65 eV"}}, "failed": {"barrier for electrons": "an error in a change of 1.63 eV, against a bar of 0.50 and 1.60 for predicting no change"}}, "known_limit": "Against 12 measured cases on GaN and SiC, ten of this method's conduction edges were within about 0.8 eV, as often high as low. MgO's was about 3 eV too low, and that of an oxide of Al and Ti 1.5 eV too high. So a change in the barrier for electrons between insulators was no better than predicting none.", "caveats": ["By our own rule, a cell is partly crystallised if its cations' strongest Bragg peak is over half a perfect crystal's. Glassy ones have 0.15 to 0.4 of it, and some lie between.", "The hybrid's gaps of these glasses can miss those of real films by about 2 eV either way. Silica's is 9.9 eV against a measured 8.9 (Afanas'ev and Stesmans, 2000), and MgO's barriers on GaN are 2.3 eV for holes and 0.1 for electrons, against a measured 1.2 and 2.8 (Supardan and colleagues, 2019)."], "quench_ps": 13.8, "partly_crystallised": false, "strongest_bragg_peak_of_the_cations": 0.327, "barriers_ev": {"electrons": 0.244, "holes": 0.34}, "r2scan_gap_at_one_k_point_ev": 1.107, "largest_force_left_ev_angstrom": 0.329, "structure_from_learned_potential": {"lattice_angstrom": [[9.228, 5.328, 0.0], [-9.228, 5.328, 0.0], [0.0, 0.0, 47.865]], "sites_fractional": [["Si", 0.9966, 0.4915, 0.5767], ["Si", 0.1666, 0.8318, 0.5717], ["Si", 0.0054, 0.0012, 0.5701], ["Si", 0.1654, 0.3313, 0.5704], ["Si", 0.3392, 0.6717, 0.5764], ["Si", 0.3339, 0.1663, 0.572], ["Si", 0.4949, 0.4977, 0.5737], ["Si", 0.6808, 0.8667, 0.5714], ["Si", 0.4979, 0.0021, 0.5741], ["Si", 0.6682, 0.3378, 0.5736], ["Si", 0.8323, 0.673, 0.5728], ["Si", 0.8228, 0.1395, 0.572], ["C", 0.1668, 0.6633, 0.5616], ["C", 0.3327, 1.0, 0.559], ["C", 0.1708, 0.1678, 0.5582], ["C", 0.3328, 0.5026, 0.5598], ["C", 0.5009, 0.8387, 0.5598], ["C", 0.5001, 0.334, 0.5599], ["C", 0.6633, 0.6741, 0.5614], ["C", 0.8469, 0.0008, 0.5545], ["C", 0.6671, 0.1675, 0.5605], ["C", 0.8343, 0.5034, 0.5606], ["C", 0.002, 0.8332, 0.5585], ["C", 0.9922, 0.3235, 0.5607], ["Si", 0.1666, 0.6656, 0.5212], ["Si", 0.3335, 0.9998, 0.5199], ["Si", 0.1673, 0.1672, 0.5192], ["Si", 0.3329, 0.5007, 0.5204], ["Si", 0.4993, 0.8335, 0.5205], ["Si", 0.5, 0.3335, 0.5202], ["Si", 0.6654, 0.6684, 0.5209], ["Si", 0.8354, 0.0002, 0.5174], ["Si", 0.6671, 0.1672, 0.5206], ["Si", 0.8341, 0.5006, 0.5208], ["Si", 0.0001, 0.8328, 0.5195], ["Si", 0.9983, 0.3314, 0.5207], ["C", 0.1667, 0.5, 0.5069], ["C", 0.3333, 0.8333, 0.5069], ["C", 0.1667, 1.0, 0.5069], ["C", 0.3333, 0.3333, 0.5069], ["C", 0.5, 0.6667, 0.5069], ["C", 0.5, 0.1667, 0.5069], ["C", 0.6667, 0.5, 0.5069], ["C", 0.8333, 0.8333, 0.5069], ["C", 0.6667, 1.0, 0.5069], ["C", 0.8333, 0.3333, 0.5069], ["C", 0.0, 0.6667, 0.5069], ["C", 0.0, 0.1667, 0.5069], ["Si", 0.1667, 0.5, 0.4673], ["Si", 0.3333, 0.8333, 0.4673], ["Si", 0.1667, 1.0, 0.4673], ["Si", 0.3333, 0.3333, 0.4673], ["Si", 0.5, 0.6667, 0.4673], ["Si", 0.5, 0.1667, 0.4673], ["Si", 0.6667, 0.5, 0.4673], ["Si", 0.8333, 0.8333, 0.4673], ["Si", 0.6667, 1.0, 0.4673], ["Si", 0.8333, 0.3333, 0.4673], ["Si", 0.0, 0.6667, 0.4673], ["Si", 0.0, 0.1667, 0.4673], ["C", 0.1667, 0.6667, 0.4541], ["C", 0.3333, 0.0, 0.4541], ["C", 0.1667, 0.1667, 0.4541], ["C", 0.3333, 0.5, 0.4541], ["C", 0.5, 0.8333, 0.4541], ["C", 0.5, 0.3333, 0.4541], ["C", 0.6667, 0.6667, 0.4541], ["C", 0.8333, 0.0, 0.4541], ["C", 0.6667, 0.1667, 0.4541], ["C", 0.8333, 0.5, 0.4541], ["C", 0.0, 0.8333, 0.4541], ["C", 0.0, 0.3333, 0.4541], ["Si", 0.1667, 0.6667, 0.4147], ["Si", 0.3333, 0.0, 0.4147], ["Si", 0.1667, 0.1667, 0.4147], ["Si", 0.3333, 0.5, 0.4147], ["Si", 0.5, 0.8333, 0.4147], ["Si", 0.5, 0.3333, 0.4147], ["Si", 0.6667, 0.6667, 0.4147], ["Si", 0.8333, 0.0, 0.4147], ["Si", 0.6667, 0.1667, 0.4147], ["Si", 0.8333, 0.5, 0.4147], ["Si", 0.0, 0.8333, 0.4147], ["Si", 0.0, 0.3333, 0.4147], ["C", 1.0, 0.5, 0.4017], ["C", 0.1667, 0.8333, 0.4017], ["C", 0.0, 0.0, 0.4017], ["C", 0.1667, 0.3333, 0.4017], ["C", 0.3333, 0.6667, 0.4017], ["C", 0.3333, 0.1667, 0.4017], ["C", 0.5, 0.5, 0.4017], ["C", 0.6667, 0.8333, 0.4017], ["C", 0.5, 1.0, 0.4017], ["C", 0.6667, 0.3333, 0.4017], ["C", 0.8333, 0.6667, 0.4017], ["C", 0.8333, 0.1667, 0.4017], ["Si", 1.0, 0.5, 0.3621], ["Si", 0.1667, 0.8333, 0.3621], ["Si", 0.0, 0.0, 0.3621], ["Si", 0.1667, 0.3333, 0.3621], ["Si", 0.3333, 0.6667, 0.3621], ["Si", 0.3333, 0.1667, 0.3621], ["Si", 0.5, 0.5, 0.3621], ["Si", 0.6667, 0.8333, 0.3621], ["Si", 0.5, 1.0, 0.3621], ["Si", 0.6667, 0.3333, 0.3621], ["Si", 0.8333, 0.6667, 0.3621], ["Si", 0.8333, 0.1667, 0.3621], ["C", 0.1667, 0.6667, 0.3489], ["C", 0.3333, 0.0, 0.3489], ["C", 0.1667, 0.1667, 0.3489], ["C", 0.3333, 0.5, 0.3489], ["C", 0.5, 0.8333, 0.3489], ["C", 0.5, 0.3333, 0.3489], ["C", 0.6667, 0.6667, 0.3489], ["C", 0.8333, 0.0, 0.3489], ["C", 0.6667, 0.1667, 0.3489], ["C", 0.8333, 0.5, 0.3489], ["C", 0.0, 0.8333, 0.3489], ["C", 0.0, 0.3333, 0.3489], ["H", 0.1667, 0.6667, 0.3266], ["H", 0.3333, 0.0, 0.3266], ["H", 0.1667, 0.1667, 0.3266], ["H", 0.3333, 0.5, 0.3266], ["H", 0.5, 0.8333, 0.3266], ["H", 0.5, 0.3333, 0.3266], ["H", 0.6667, 0.6667, 0.3266], ["H", 0.8333, 0.0, 0.3266], ["H", 0.6667, 0.1667, 0.3266], ["H", 0.8333, 0.5, 0.3266], ["H", 0.0, 0.8333, 0.3266], ["H", 0.0, 0.3333, 0.3266], ["Si", 0.0043, 0.5104, 0.0009], ["Si", 0.1727, 0.8363, 0.9987], ["Si", 0.9939, 0.9912, 0.0002], ["Si", 0.1648, 0.3351, 0.9975], ["Si", 0.336, 0.6683, 0.0003], ["Si", 0.3288, 0.169, 0.0009], ["Si", 0.5012, 0.4986, 0.9985], ["Si", 0.6655, 0.8316, 1.0], ["Si", 0.4975, 0.0077, 0.9975], ["Si", 0.673, 0.3368, 0.0], ["Si", 0.8353, 0.6649, 0.0045], ["Si", 0.8301, 0.1613, 0.9966], ["C", 0.1719, 0.6721, 0.0137], ["C", 0.3325, 0.003, 0.013], ["C", 0.1597, 0.1656, 0.0126], ["C", 0.334, 0.4982, 0.0123], ["C", 0.5019, 0.8387, 0.0122], ["C", 0.502, 0.334, 0.0127], ["C", 0.6652, 0.6657, 0.0135], ["C", 0.8315, 0.9974, 0.0128], ["C", 0.6673, 0.1669, 0.0121], ["C", 0.8346, 0.4996, 0.0151], ["C", 0.0052, 0.8324, 0.0138], ["C", 0.9983, 0.335, 0.0112], ["Si", 0.1678, 0.668, 0.0527], ["Si", 0.3333, 0.0002, 0.0523], ["Si", 0.1649, 0.1668, 0.0522], ["Si", 0.3332, 0.4991, 0.052], ["Si", 0.5007, 0.8351, 0.052], ["Si", 0.5004, 0.3335, 0.0523], ["Si", 0.6662, 0.6663, 0.0529], ["Si", 0.8328, 0.0001, 0.0522], ["Si", 0.6667, 0.1662, 0.0518], ["Si", 0.8334, 0.4996, 0.0536], ["Si", 0.0014, 0.8332, 0.053], ["Si", 0.9996, 0.3331, 0.0515], ["C", 0.1667, 0.5, 0.0656], ["C", 0.3333, 0.8333, 0.0656], ["C", 0.1667, 1.0, 0.0656], ["C", 0.3333, 0.3333, 0.0656], ["C", 0.5, 0.6667, 0.0656], ["C", 0.5, 0.1667, 0.0656], ["C", 0.6667, 0.5, 0.0656], ["C", 0.8333, 0.8333, 0.0656], ["C", 0.6667, 1.0, 0.0656], ["C", 0.8333, 0.3333, 0.0656], ["C", 0.0, 0.6667, 0.0656], ["C", 0.0, 0.1667, 0.0656], ["Si", 0.1667, 0.5, 0.1052], ["Si", 0.3333, 0.8333, 0.1052], ["Si", 0.1667, 1.0, 0.1052], ["Si", 0.3333, 0.3333, 0.1052], ["Si", 0.5, 0.6667, 0.1052], ["Si", 0.5, 0.1667, 0.1052], ["Si", 0.6667, 0.5, 0.1052], ["Si", 0.8333, 0.8333, 0.1052], ["Si", 0.6667, 1.0, 0.1052], ["Si", 0.8333, 0.3333, 0.1052], ["Si", 0.0, 0.6667, 0.1052], ["Si", 0.0, 0.1667, 0.1052], ["C", 0.1667, 0.6667, 0.1184], ["C", 0.3333, 0.0, 0.1184], ["C", 0.1667, 0.1667, 0.1184], ["C", 0.3333, 0.5, 0.1184], ["C", 0.5, 0.8333, 0.1184], ["C", 0.5, 0.3333, 0.1184], ["C", 0.6667, 0.6667, 0.1184], ["C", 0.8333, 0.0, 0.1184], ["C", 0.6667, 0.1667, 0.1184], ["C", 0.8333, 0.5, 0.1184], ["C", 0.0, 0.8333, 0.1184], ["C", 0.0, 0.3333, 0.1184], ["Si", 0.1667, 0.6667, 0.1578], ["Si", 0.3333, 0.0, 0.1578], ["Si", 0.1667, 0.1667, 0.1578], ["Si", 0.3333, 0.5, 0.1578], ["Si", 0.5, 0.8333, 0.1578], ["Si", 0.5, 0.3333, 0.1578], ["Si", 0.6667, 0.6667, 0.1578], ["Si", 0.8333, 0.0, 0.1578], ["Si", 0.6667, 0.1667, 0.1578], ["Si", 0.8333, 0.5, 0.1578], ["Si", 0.0, 0.8333, 0.1578], ["Si", 0.0, 0.3333, 0.1578], ["C", 1.0, 0.5, 0.1708], ["C", 0.1667, 0.8333, 0.1708], ["C", 0.0, 0.0, 0.1708], ["C", 0.1667, 0.3333, 0.1708], ["C", 0.3333, 0.6667, 0.1708], ["C", 0.3333, 0.1667, 0.1708], ["C", 0.5, 0.5, 0.1708], ["C", 0.6667, 0.8333, 0.1708], ["C", 0.5, 1.0, 0.1708], ["C", 0.6667, 0.3333, 0.1708], ["C", 0.8333, 0.6667, 0.1708], ["C", 0.8333, 0.1667, 0.1708], ["Si", 1.0, 0.5, 0.2104], ["Si", 0.1667, 0.8333, 0.2104], ["Si", 0.0, 0.0, 0.2104], ["Si", 0.1667, 0.3333, 0.2104], ["Si", 0.3333, 0.6667, 0.2104], ["Si", 0.3333, 0.1667, 0.2104], ["Si", 0.5, 0.5, 0.2104], ["Si", 0.6667, 0.8333, 0.2104], ["Si", 0.5, 1.0, 0.2104], ["Si", 0.6667, 0.3333, 0.2104], ["Si", 0.8333, 0.6667, 0.2104], ["Si", 0.8333, 0.1667, 0.2104], ["C", 0.1667, 0.6667, 0.2236], ["C", 0.3333, 0.0, 0.2236], ["C", 0.1667, 0.1667, 0.2236], ["C", 0.3333, 0.5, 0.2236], ["C", 0.5, 0.8333, 0.2236], ["C", 0.5, 0.3333, 0.2236], ["C", 0.6667, 0.6667, 0.2236], ["C", 0.8333, 0.0, 0.2236], ["C", 0.6667, 0.1667, 0.2236], ["C", 0.8333, 0.5, 0.2236], ["C", 0.0, 0.8333, 0.2236], ["C", 0.0, 0.3333, 0.2236], ["H", 0.1667, 0.6667, 0.2459], ["H", 0.3333, 0.0, 0.2459], ["H", 0.1667, 0.1667, 0.2459], ["H", 0.3333, 0.5, 0.2459], ["H", 0.5, 0.8333, 0.2459], ["H", 0.5, 0.3333, 0.2459], ["H", 0.6667, 0.6667, 0.2459], ["H", 0.8333, 0.0, 0.2459], ["H", 0.6667, 0.1667, 0.2459], ["H", 0.8333, 0.5, 0.2459], ["H", 0.0, 0.8333, 0.2459], ["H", 0.0, 0.3333, 0.2459], ["N", 0.6456, 0.5368, 0.7688], ["O", 0.6705, 0.4441, 0.8606], ["O", 0.6921, 0.9911, 0.8826], ["O", 0.1858, 0.8488, 0.9639], ["La", 0.1961, 0.4389, 0.6326], ["La", 0.4987, 0.8038, 0.8515], ["O", 0.2012, 0.494, 0.7059], ["La", 0.9446, 0.0353, 0.6597], ["O", 0.3669, 0.6145, 0.877], ["O", 0.3072, 0.0394, 0.9211], ["N", 0.1957, 0.2014, 0.7622], ["La", 0.9166, 0.6056, 0.6405], ["O", 0.1183, 0.4572, 0.9086], ["O", 0.569, 0.815, 0.6664], ["N", 0.8322, 0.8484, 0.8554], ["N", 0.9912, 0.4695, 0.6116], ["O", 0.2753, 0.7937, 0.8421], ["O", 0.8332, 0.3933, 0.815], ["Si", 0.0069, 0.4967, 0.8207], ["O", 0.6606, 0.3404, 0.6076], ["La", 0.328, 0.0648, 0.7687], ["La", 0.2411, 0.6745, 0.7389], ["O", 0.0763, 0.1079, 0.6995], ["O", 0.3091, 0.1469, 0.6066], ["Si", 0.3272, 0.9211, 0.9412], ["O", 0.9453, 0.1434, 0.8614], ["La", 0.1135, 0.8829, 0.6977], ["N", 0.8892, 0.6588, 0.8955], ["O", 0.2816, 0.818, 0.785], ["O", 0.9756, 0.9537, 0.9668], ["La", 0.1541, 0.6904, 0.8877], ["O", 0.5181, 0.1053, 0.6618], ["O", 0.1654, 0.8547, 0.6064], ["La", 0.9952, 0.0382, 0.8156], ["O", 0.5151, 0.502, 0.9643], ["N", 0.3557, 0.6774, 0.612], ["N", 0.8655, 0.8123, 0.7224], ["N", 0.1382, 0.9834, 0.6532], ["O", 0.2805, 0.27, 0.8971], ["La", 0.5222, 0.3526, 0.649], ["La", 0.7338, 0.1977, 0.6324], ["La", 0.6212, 0.7761, 0.7751], ["N", 0.5353, 0.6645, 0.8157], ["N", 0.7454, 0.0014, 0.6008], ["Si", 0.5848, 0.393, 0.7472], ["O", 0.7405, 0.3567, 0.9038], ["O", 0.1638, 0.3386, 0.9629], ["N", 0.8093, 0.1783, 0.7235], ["O", 0.0282, 0.4811, 0.8538], ["O", 0.4812, 0.4825, 0.6077], ["O", 0.8558, 0.8142, 0.7928], ["La", 0.7462, 0.2477, 0.858], ["O", 0.1175, 0.6938, 0.6728], ["O", 0.8338, 0.0684, 0.7864], ["La", 0.3705, 0.858, 0.6462], ["O", 0.0249, 0.0091, 0.6049], ["Si", 0.7301, 0.4995, 0.8921], ["La", 0.6181, 0.723, 0.627], ["N", 0.9017, 0.934, 0.9062], ["La", 0.3451, 0.5524, 0.9307], ["La", 0.2776, 0.3333, 0.7106], ["O", 0.3337, 0.3835, 0.6631], ["La", 0.9413, 0.0566, 0.7405], ["La", 0.8274, 0.2863, 0.7687], ["La", 0.7914, 0.7091, 0.9445], ["La", 0.3168, 0.1076, 0.8623], ["O", 0.1019, 0.445, 0.8026], ["O", 0.2423, 0.2472, 0.8317], ["La", 0.308, 0.4173, 0.7902], ["O", 0.489, 0.0091, 0.6077], ["N", 0.5789, 0.2396, 0.758], ["La", 0.9177, 0.3637, 0.9388], ["O", 0.0348, 0.6618, 0.8127], ["O", 0.1869, 0.957, 0.8148], ["Si", 0.1637, 0.0004, 0.6195], ["O", 0.6956, 0.3571, 0.9662], ["O", 0.9744, 0.2512, 0.6549], ["N", 0.4824, 0.0198, 0.9617], ["N", 0.8192, 0.1433, 0.9613], ["La", 0.1222, 0.1211, 0.9343], ["O", 0.8299, 0.6971, 0.606], ["La", 0.8999, 0.6792, 0.7586], ["La", 0.7227, 0.6173, 0.8247], ["Si", 0.8415, 0.9865, 0.8771], ["La", 0.1889, 0.3762, 0.8664], ["La", 0.5671, 0.1325, 0.709], ["O", 0.3394, 0.6707, 0.967], ["La", 0.5038, 0.2812, 0.9365], ["O", 0.6648, 0.8112, 0.9654], ["O", 0.4021, 0.6031, 0.7553], ["O", 0.5202, 0.1004, 0.8501], ["Si", 0.2002, 0.8107, 0.814], ["O", 0.7758, 0.3777, 0.6651], ["O", 0.1038, 0.8965, 0.8739], ["La", 0.631, 0.9589, 0.9346], ["O", 0.6171, 0.5165, 0.9125], ["N", 0.9809, 0.5231, 0.7424], ["N", 0.6902, 0.6086, 0.6593], ["N", 0.5359, 0.3923, 0.7138], ["La", 0.6339, 0.6644, 0.6999], ["N", 0.3536, 0.8136, 0.918], ["O", 0.004, 0.5436, 0.968], ["La", 0.9561, 0.4034, 0.6972], ["N", 0.3202, 0.9469, 0.726], ["O", 0.3162, 0.1799, 0.9674], ["Si", 0.9338, 0.8258, 0.8825]]}, "structure_after_r2scan": {"lattice_angstrom": [[9.228, 5.328, 0.0], [-9.228, 5.328, 0.0], [0.0, 0.0, 47.865]], "sites_fractional": [["Si", 0.9972, 0.4924, 0.577], ["Si", 0.1643, 0.8326, 0.5707], ["Si", 0.0008, 0.9998, 0.5698], ["Si", 0.1651, 0.3337, 0.5653], ["Si", 0.3373, 0.6719, 0.5777], ["Si", 0.3337, 0.1662, 0.5716], ["Si", 0.4971, 0.4961, 0.5741], ["Si", 0.678, 0.864, 0.5716], ["Si", 0.4963, 0.002, 0.573], ["Si", 0.6681, 0.3368, 0.5742], ["Si", 0.8312, 0.6726, 0.573], ["Si", 0.8203, 0.1385, 0.5724], ["C", 0.1663, 0.6639, 0.5618], ["C", 0.331, 0.0002, 0.5584], ["C", 0.1689, 0.1682, 0.5584], ["C", 0.3331, 0.5025, 0.5607], ["C", 0.4986, 0.8366, 0.56], ["C", 0.5002, 0.3327, 0.5599], ["C", 0.6625, 0.6729, 0.5614], ["C", 0.844, 0.0005, 0.5546], ["C", 0.667, 0.1677, 0.5604], ["C", 0.8343, 0.503, 0.5611], ["C", 0.9995, 0.8333, 0.5582], ["C", 0.9923, 0.3237, 0.561], ["Si", 0.1666, 0.666, 0.5214], ["Si", 0.3336, 0.0, 0.5196], ["Si", 0.167, 0.1665, 0.5187], ["Si", 0.3339, 0.5016, 0.5201], ["Si", 0.4988, 0.8331, 0.5206], ["Si", 0.5006, 0.3331, 0.5203], ["Si", 0.6655, 0.6683, 0.521], ["Si", 0.8348, 0.9997, 0.5175], ["Si", 0.6671, 0.1672, 0.5206], ["Si", 0.8341, 0.501, 0.5212], ["Si", 0.9991, 0.8325, 0.5194], ["Si", 0.9974, 0.3311, 0.52], ["C", 0.1667, 0.5, 0.5069], ["C", 0.3333, 0.8333, 0.5069], ["C", 0.1667, 1.0, 0.5069], ["C", 0.3333, 0.3333, 0.5069], ["C", 0.5, 0.6667, 0.5069], ["C", 0.5, 0.1667, 0.5069], ["C", 0.6667, 0.5, 0.5069], ["C", 0.8333, 0.8333, 0.5069], ["C", 0.6667, 1.0, 0.5069], ["C", 0.8333, 0.3333, 0.5069], ["C", 0.0, 0.6667, 0.5069], ["C", 0.0, 0.1667, 0.5069], ["Si", 0.1667, 0.5, 0.4673], ["Si", 0.3333, 0.8333, 0.4673], ["Si", 0.1667, 1.0, 0.4673], ["Si", 0.3333, 0.3333, 0.4673], ["Si", 0.5, 0.6667, 0.4673], ["Si", 0.5, 0.1667, 0.4673], ["Si", 0.6667, 0.5, 0.4673], ["Si", 0.8333, 0.8333, 0.4673], ["Si", 0.6667, 1.0, 0.4673], ["Si", 0.8333, 0.3333, 0.4673], ["Si", 0.0, 0.6667, 0.4673], ["Si", 0.0, 0.1667, 0.4673], ["C", 0.1667, 0.6667, 0.4541], ["C", 0.3333, 0.0, 0.4541], ["C", 0.1667, 0.1667, 0.4541], ["C", 0.3333, 0.5, 0.4541], ["C", 0.5, 0.8333, 0.4541], ["C", 0.5, 0.3333, 0.4541], ["C", 0.6667, 0.6667, 0.4541], ["C", 0.8333, 0.0, 0.4541], ["C", 0.6667, 0.1667, 0.4541], ["C", 0.8333, 0.5, 0.4541], ["C", 0.0, 0.8333, 0.4541], ["C", 0.0, 0.3333, 0.4541], ["Si", 0.1667, 0.6667, 0.4147], ["Si", 0.3333, 0.0, 0.4147], ["Si", 0.1667, 0.1667, 0.4147], ["Si", 0.3333, 0.5, 0.4147], ["Si", 0.5, 0.8333, 0.4147], ["Si", 0.5, 0.3333, 0.4147], ["Si", 0.6667, 0.6667, 0.4147], ["Si", 0.8333, 0.0, 0.4147], ["Si", 0.6667, 0.1667, 0.4147], ["Si", 0.8333, 0.5, 0.4147], ["Si", 0.0, 0.8333, 0.4147], ["Si", 0.0, 0.3333, 0.4147], ["C", 1.0, 0.5, 0.4017], ["C", 0.1667, 0.8333, 0.4017], ["C", 0.0, 0.0, 0.4017], ["C", 0.1667, 0.3333, 0.4017], ["C", 0.3333, 0.6667, 0.4017], ["C", 0.3333, 0.1667, 0.4017], ["C", 0.5, 0.5, 0.4017], ["C", 0.6667, 0.8333, 0.4017], ["C", 0.5, 1.0, 0.4017], ["C", 0.6667, 0.3333, 0.4017], ["C", 0.8333, 0.6667, 0.4017], ["C", 0.8333, 0.1667, 0.4017], ["Si", 1.0, 0.5, 0.3621], ["Si", 0.1667, 0.8333, 0.3621], ["Si", 0.0, 0.0, 0.3621], ["Si", 0.1667, 0.3333, 0.3621], ["Si", 0.3333, 0.6667, 0.3621], ["Si", 0.3333, 0.1667, 0.3621], ["Si", 0.5, 0.5, 0.3621], ["Si", 0.6667, 0.8333, 0.3621], ["Si", 0.5, 1.0, 0.3621], ["Si", 0.6667, 0.3333, 0.3621], ["Si", 0.8333, 0.6667, 0.3621], ["Si", 0.8333, 0.1667, 0.3621], ["C", 0.1667, 0.6667, 0.3489], ["C", 0.3333, 0.0, 0.3489], ["C", 0.1667, 0.1667, 0.3489], ["C", 0.3333, 0.5, 0.3489], ["C", 0.5, 0.8333, 0.3489], ["C", 0.5, 0.3333, 0.3489], ["C", 0.6667, 0.6667, 0.3489], ["C", 0.8333, 0.0, 0.3489], ["C", 0.6667, 0.1667, 0.3489], ["C", 0.8333, 0.5, 0.3489], ["C", 0.0, 0.8333, 0.3489], ["C", 0.0, 0.3333, 0.3489], ["H", 0.1667, 0.6667, 0.3266], ["H", 0.3333, 0.0, 0.3266], ["H", 0.1667, 0.1667, 0.3266], ["H", 0.3333, 0.5, 0.3266], ["H", 0.5, 0.8333, 0.3266], ["H", 0.5, 0.3333, 0.3266], ["H", 0.6667, 0.6667, 0.3266], ["H", 0.8333, 0.0, 0.3266], ["H", 0.6667, 0.1667, 0.3266], ["H", 0.8333, 0.5, 0.3266], ["H", 0.0, 0.8333, 0.3266], ["H", 0.0, 0.3333, 0.3266], ["Si", 0.0032, 0.5099, 0.0007], ["Si", 0.1724, 0.8338, 0.999], ["Si", 0.9916, 0.9902, 0.0004], ["Si", 0.163, 0.333, 0.9979], ["Si", 0.3344, 0.6658, 0.0003], ["Si", 0.3251, 0.1656, 0.001], ["Si", 0.497, 0.4944, 0.9987], ["Si", 0.6642, 0.8321, 0.9998], ["Si", 0.4956, 0.006, 0.9975], ["Si", 0.6684, 0.3338, 0.0002], ["Si", 0.8336, 0.6637, 0.0105], ["Si", 0.828, 0.1598, 0.9966], ["C", 0.1704, 0.6699, 0.0137], ["C", 0.3305, 0.001, 0.0132], ["C", 0.1573, 0.1633, 0.0129], ["C", 0.3326, 0.4968, 0.0126], ["C", 0.5003, 0.8368, 0.0121], ["C", 0.4988, 0.3312, 0.0129], ["C", 0.6646, 0.6642, 0.0129], ["C", 0.83, 0.9966, 0.0129], ["C", 0.6657, 0.1659, 0.0121], ["C", 0.8323, 0.4975, 0.0152], ["C", 0.0032, 0.8302, 0.0138], ["C", 0.9966, 0.3344, 0.0111], ["Si", 0.1682, 0.6676, 0.0526], ["Si", 0.3334, 0.9998, 0.0523], ["Si", 0.1643, 0.1666, 0.0522], ["Si", 0.3325, 0.4982, 0.052], ["Si", 0.5005, 0.8354, 0.0518], ["Si", 0.4991, 0.3322, 0.0523], ["Si", 0.6652, 0.6661, 0.0535], ["Si", 0.8325, 0.0006, 0.0521], ["Si", 0.6659, 0.1656, 0.0516], ["Si", 0.833, 0.4983, 0.0543], ["Si", 0.0022, 0.8338, 0.0537], ["Si", 0.9995, 0.3332, 0.0513], ["C", 0.1667, 0.5, 0.0656], ["C", 0.3333, 0.8333, 0.0656], ["C", 0.1667, 1.0, 0.0656], ["C", 0.3333, 0.3333, 0.0656], ["C", 0.5, 0.6667, 0.0656], ["C", 0.5, 0.1667, 0.0656], ["C", 0.6667, 0.5, 0.0656], ["C", 0.8333, 0.8333, 0.0656], ["C", 0.6667, 1.0, 0.0656], ["C", 0.8333, 0.3333, 0.0656], ["C", 0.0, 0.6667, 0.0656], ["C", 0.0, 0.1667, 0.0656], ["Si", 0.1667, 0.5, 0.1052], ["Si", 0.3333, 0.8333, 0.1052], ["Si", 0.1667, 1.0, 0.1052], ["Si", 0.3333, 0.3333, 0.1052], ["Si", 0.5, 0.6667, 0.1052], ["Si", 0.5, 0.1667, 0.1052], ["Si", 0.6667, 0.5, 0.1052], ["Si", 0.8333, 0.8333, 0.1052], ["Si", 0.6667, 1.0, 0.1052], ["Si", 0.8333, 0.3333, 0.1052], ["Si", 0.0, 0.6667, 0.1052], ["Si", 0.0, 0.1667, 0.1052], ["C", 0.1667, 0.6667, 0.1184], ["C", 0.3333, 0.0, 0.1184], ["C", 0.1667, 0.1667, 0.1184], ["C", 0.3333, 0.5, 0.1184], ["C", 0.5, 0.8333, 0.1184], ["C", 0.5, 0.3333, 0.1184], ["C", 0.6667, 0.6667, 0.1184], ["C", 0.8333, 0.0, 0.1184], ["C", 0.6667, 0.1667, 0.1184], ["C", 0.8333, 0.5, 0.1184], ["C", 0.0, 0.8333, 0.1184], ["C", 0.0, 0.3333, 0.1184], ["Si", 0.1667, 0.6667, 0.1578], ["Si", 0.3333, 0.0, 0.1578], ["Si", 0.1667, 0.1667, 0.1578], ["Si", 0.3333, 0.5, 0.1578], ["Si", 0.5, 0.8333, 0.1578], ["Si", 0.5, 0.3333, 0.1578], ["Si", 0.6667, 0.6667, 0.1578], ["Si", 0.8333, 0.0, 0.1578], ["Si", 0.6667, 0.1667, 0.1578], ["Si", 0.8333, 0.5, 0.1578], ["Si", 0.0, 0.8333, 0.1578], ["Si", 0.0, 0.3333, 0.1578], ["C", 1.0, 0.5, 0.1708], ["C", 0.1667, 0.8333, 0.1708], ["C", 0.0, 0.0, 0.1708], ["C", 0.1667, 0.3333, 0.1708], ["C", 0.3333, 0.6667, 0.1708], ["C", 0.3333, 0.1667, 0.1708], ["C", 0.5, 0.5, 0.1708], ["C", 0.6667, 0.8333, 0.1708], ["C", 0.5, 1.0, 0.1708], ["C", 0.6667, 0.3333, 0.1708], ["C", 0.8333, 0.6667, 0.1708], ["C", 0.8333, 0.1667, 0.1708], ["Si", 1.0, 0.5, 0.2104], ["Si", 0.1667, 0.8333, 0.2104], ["Si", 0.0, 0.0, 0.2104], ["Si", 0.1667, 0.3333, 0.2104], ["Si", 0.3333, 0.6667, 0.2104], ["Si", 0.3333, 0.1667, 0.2104], ["Si", 0.5, 0.5, 0.2104], ["Si", 0.6667, 0.8333, 0.2104], ["Si", 0.5, 1.0, 0.2104], ["Si", 0.6667, 0.3333, 0.2104], ["Si", 0.8333, 0.6667, 0.2104], ["Si", 0.8333, 0.1667, 0.2104], ["C", 0.1667, 0.6667, 0.2236], ["C", 0.3333, 0.0, 0.2236], ["C", 0.1667, 0.1667, 0.2236], ["C", 0.3333, 0.5, 0.2236], ["C", 0.5, 0.8333, 0.2236], ["C", 0.5, 0.3333, 0.2236], ["C", 0.6667, 0.6667, 0.2236], ["C", 0.8333, 0.0, 0.2236], ["C", 0.6667, 0.1667, 0.2236], ["C", 0.8333, 0.5, 0.2236], ["C", 0.0, 0.8333, 0.2236], ["C", 0.0, 0.3333, 0.2236], ["H", 0.1667, 0.6667, 0.2459], ["H", 0.3333, 0.0, 0.2459], ["H", 0.1667, 0.1667, 0.2459], ["H", 0.3333, 0.5, 0.2459], ["H", 0.5, 0.8333, 0.2459], ["H", 0.5, 0.3333, 0.2459], ["H", 0.6667, 0.6667, 0.2459], ["H", 0.8333, 0.0, 0.2459], ["H", 0.6667, 0.1667, 0.2459], ["H", 0.8333, 0.5, 0.2459], ["H", 0.0, 0.8333, 0.2459], ["H", 0.0, 0.3333, 0.2459], ["N", 0.6446, 0.5222, 0.7682], ["O", 0.6623, 0.4333, 0.8618], ["O", 0.6787, 0.9694, 0.8829], ["O", 0.1826, 0.8451, 0.9644], ["La", 0.1773, 0.476, 0.6457], ["La", 0.4881, 0.7861, 0.8509], ["O", 0.18, 0.4826, 0.7019], ["La", 0.9328, 0.0271, 0.662], ["O", 0.3529, 0.6024, 0.8779], ["O", 0.3012, 0.0344, 0.9216], ["N", 0.1672, 0.1689, 0.7666], ["La", 0.8894, 0.577, 0.64], ["O", 0.1112, 0.4394, 0.9105], ["O", 0.6674, 0.8487, 0.6691], ["N", 0.8233, 0.8282, 0.8566], ["N", 0.9919, 0.4626, 0.6116], ["O", 0.2621, 0.772, 0.8425], ["O", 0.821, 0.3658, 0.8171], ["Si", 0.9912, 0.474, 0.8246], ["O", 0.6629, 0.3384, 0.6083], ["La", 0.307, 0.0396, 0.7696], ["La", 0.2252, 0.6492, 0.7395], ["O", 0.0737, 0.0975, 0.7019], ["O", 0.3042, 0.1476, 0.6062], ["Si", 0.3228, 0.9169, 0.9415], ["O", 0.9346, 0.1243, 0.8634], ["La", 0.1077, 0.8688, 0.6966], ["N", 0.8819, 0.6426, 0.898], ["O", 0.2461, 0.7868, 0.7853], ["O", 0.9715, 0.945, 0.9674], ["La", 0.1506, 0.6798, 0.889], ["O", 0.4998, 0.0806, 0.6626], ["O", 0.1605, 0.8588, 0.6052], ["La", 0.9842, 0.0219, 0.8155], ["O", 0.5124, 0.4993, 0.9647], ["N", 0.353, 0.6776, 0.6134], ["N", 0.8797, 0.7915, 0.7224], ["N", 0.1433, 0.9818, 0.6527], ["O", 0.2749, 0.2665, 0.8995], ["La", 0.4988, 0.3367, 0.6483], ["La", 0.7176, 0.1766, 0.6334], ["La", 0.6089, 0.745, 0.7743], ["N", 0.5235, 0.6444, 0.8153], ["N", 0.7396, 0.997, 0.6009], ["Si", 0.5718, 0.3718, 0.7481], ["O", 0.7212, 0.3395, 0.9053], ["O", 0.1616, 0.3334, 0.9635], ["N", 0.786, 0.1484, 0.7259], ["O", 0.0031, 0.4603, 0.8582], ["O", 0.4864, 0.4804, 0.6077], ["O", 0.8475, 0.7971, 0.7929], ["La", 0.7307, 0.228, 0.8598], ["O", 0.1154, 0.6707, 0.6663], ["O", 0.8149, 0.0434, 0.7874], ["La", 0.3338, 0.8634, 0.6414], ["O", 0.0197, 0.0121, 0.6046], ["Si", 0.7201, 0.4875, 0.8932], ["La", 0.6203, 0.7195, 0.6283], ["N", 0.8841, 0.9113, 0.9079], ["La", 0.3426, 0.5429, 0.9309], ["La", 0.2712, 0.3294, 0.7117], ["O", 0.3211, 0.3819, 0.6643], ["La", 0.9283, 0.0304, 0.7415], ["La", 0.799, 0.2509, 0.771], ["La", 0.7904, 0.7045, 0.9447], ["La", 0.3053, 0.0925, 0.8634], ["O", 0.1, 0.4283, 0.81], ["O", 0.2347, 0.2314, 0.8338], ["La", 0.2916, 0.3927, 0.7923], ["O", 0.4848, 0.0127, 0.6064], ["N", 0.5559, 0.2155, 0.7602], ["La", 0.9097, 0.3606, 0.9391], ["O", 0.0133, 0.6371, 0.8164], ["O", 0.1696, 0.935, 0.8169], ["Si", 0.1561, 0.0029, 0.619], ["O", 0.6923, 0.36, 0.9666], ["O", 0.9551, 0.2408, 0.657], ["N", 0.4783, 0.0178, 0.9618], ["N", 0.8166, 0.1403, 0.9611], ["La", 0.1129, 0.1172, 0.9346], ["O", 0.83, 0.6972, 0.6063], ["La", 0.9015, 0.6594, 0.7603], ["La", 0.7161, 0.6014, 0.8251], ["Si", 0.8288, 0.9649, 0.8779], ["La", 0.1747, 0.3619, 0.8669], ["La", 0.546, 0.1111, 0.7098], ["O", 0.3372, 0.666, 0.967], ["La", 0.4956, 0.2745, 0.937], ["O", 0.6628, 0.8082, 0.9655], ["O", 0.379, 0.5645, 0.7539], ["O", 0.5064, 0.0811, 0.8512], ["Si", 0.1785, 0.7867, 0.8156], ["O", 0.7564, 0.3549, 0.6666], ["O", 0.0945, 0.8817, 0.8764], ["La", 0.6242, 0.9521, 0.9345], ["O", 0.6101, 0.513, 0.9132], ["N", 0.9686, 0.4915, 0.7453], ["N", 0.6736, 0.5824, 0.659], ["N", 0.5181, 0.3657, 0.7148], ["La", 0.6478, 0.653, 0.7003], ["N", 0.3485, 0.8079, 0.9188], ["O", 0.995, 0.5442, 0.968], ["La", 0.923, 0.3684, 0.7004], ["N", 0.3036, 0.9201, 0.7266], ["O", 0.3083, 0.1749, 0.9677], ["Si", 0.9233, 0.807, 0.8839]]}, "definitions": "The barrier for holes is the channel's valence edge less the insulator's, and that for electrons is the insulator's conduction edge less the channel's. By our own rule, the glass's valence edge passes over one filled level for every 20 anions, which in oxides usually puts it 0.2 to 0.7 eV under the highest, and with nitrogen can put it further. Its conduction edge passes over up to as many empty levels that are spread over fewer than ten atoms.", "run_times": ["r²SCAN and HSE06 on the channel's crystal (8 atoms): 8 s on 16 vCPUs (Intel Xeon).", "melt, quench and vibrations of the glass with PET-MAD, 6 runs (98 atoms): 1,778 to 2,466 s each on 4 vCPUs (AMD EPYC).", "r²SCAN relaxation of the glass in the DFT code, 6 runs (98 atoms): 191 to 949 s each on 16 vCPUs (AMD EPYC, Intel Xeon).", "levels of the glass in the DFT code, once with HSE06 and twice with dielectric-dependent PBE0, 6 runs (98 atoms): 305 to 619 s each on 16 vCPUs (AMD EPYC, Intel Xeon).", "melt and quench of the insulator on the channel with PET-MAD, 10 runs (274 atoms): 828 to 1,574 s each on 16 vCPUs (AMD EPYC).", "r²SCAN relaxation of the stack in the DFT code, 10 runs (370 atoms): 290 to 992 s each on 16 vCPUs (Intel Xeon)."]}